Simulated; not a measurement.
{"formula": "Mo2N", "space_group": "I4_1/amd", "property": "magnetic order and moments", "units": {"net spin moment": "μB per formula unit", "spin moment of Mo": "μB"}, "notes": ["An atom's calculated moment is the spin within a sphere whose radius is about 0.4 of its shortest bond. That isn't what is measured: in an ionic crystal it leaves out part of the ion's spin, a tenth in one test. So no difference from a measured moment is worked out.", "The measured volume is a single paper's, mostly at room temperature, and other papers' can differ from it by 1 or 2%.", "A ground state's magnetic order is among collinear orders.", "A ground state's net spin moment is of the spins alone.", "A ground state's spin moment of Mo is of the spin within an atomic sphere.", "A hybrid's magnetic order is among a few collinear orders from r²SCAN's search.", "The starting structure is a measured one from the Crystallography Open Database, with 6 atoms in the primitive cell.", "The ground states with a U are in PBE+U (U = 4.38 eV on Mo).", "Each ground state has the lowest of a few collinear magnetic orders, which needn't be the real crystal's.", "A method without structure_from relaxed the crystal itself. Its time sums all of its runs on this crystal, with any search of magnetic orders. A method with structure_from starts from that ground state, whose runs its time leaves out, and so does one with relaxed_again_from, which then relaxes the crystal by its own method. Runs on elements and free atoms, which many crystals share, are mostly left out too. Machines differ, so like runs' times can differ severalfold. K-points are counted before symmetry."], "calculated": {"the local density approximation": [{"method": "LDA", "program": "our DFT code", "values": {"magnetic order": "none", "net spin moment": 0.0, "spin moment of Mo": 0.0}, "volume_above_measured_percent": -1.6, "vCPU_hours": 0.042, "longest_run": "Our DFT code, LDA relaxation (6 atoms, 12×12×12 k-mesh, 7 steps): 8 s on 4 vCPUs (AMD EPYC)"}], "GGAs": [{"method": "AM05", "program": "VASP 6.6.1", "values": {"magnetic order": "none", "net spin moment": 0.0, "spin moment of Mo": 0.0}, "volume_above_measured_percent": -0.4}, {"method": "BLYP", "program": "our DFT code", "values": {"magnetic order": "none", "net spin moment": 0.0, "spin moment of Mo": 0.0}, "volume_above_measured_percent": 7.1, "vCPU_hours": 0.087, "longest_run": "Our DFT code, BLYP single point (12 atoms, 216 k-points, spin-polarised, light settings): 9 s on 4 vCPUs (AMD EPYC)"}, {"method": "PBE", "program": "our DFT code", "values": {"magnetic order": "none", "net spin moment": 0.0, "spin moment of Mo": 0.0}, "volume_above_measured_percent": 3.0, "vCPU_hours": 0.076, "longest_run": "Our DFT code, PBE single point (12 atoms, 216 k-points, spin-polarised, light settings): 8 s on 4 vCPUs (AMD EPYC)"}, {"method": "PBEsol", "program": "our DFT code", "values": {"magnetic order": "none", "net spin moment": 0.0, "spin moment of Mo": 0.0}, "volume_above_measured_percent": 0.1, "vCPU_hours": 0.04, "longest_run": "Our DFT code, PBEsol relaxation (6 atoms, 12×12×12 k-mesh, 7 steps): 8 s on 4 vCPUs (AMD EPYC)"}, {"method": "revPBE", "program": "our DFT code", "values": {"magnetic order": "none", "net spin moment": 0.0, "spin moment of Mo": 0.0}, "volume_above_measured_percent": 3.9, "vCPU_hours": 0.079, "longest_run": "Our DFT code, revPBE single point (12 atoms, 216 k-points, spin-polarised, light settings): 7 s on 4 vCPUs (AMD EPYC)"}, {"method": "RPBE", "program": "our DFT code", "values": {"magnetic order": "none", "net spin moment": 0.0, "spin moment of Mo": 0.0}, "volume_above_measured_percent": 4.3, "vCPU_hours": 0.087, "longest_run": "Our DFT code, RPBE single point (12 atoms, 216 k-points, spin-polarised, light settings): 8 s on 4 vCPUs (AMD EPYC)"}], "GGAs with dispersion forces": [{"method": "BEEF-vdW", "program": "VASP 6.6.1", "values": {"magnetic order": "none", "net spin moment": 0.0, "spin moment of Mo": 0.0}, "volume_above_measured_percent": 3.4}, {"method": "optB86b-vdW", "program": "VASP 6.6.1", "values": {"magnetic order": "none", "net spin moment": 0.0, "spin moment of Mo": 0.0}, "volume_above_measured_percent": 1.7}, {"method": "optB88-vdW", "program": "VASP 6.6.1", "values": {"magnetic order": "none", "net spin moment": 0.0, "spin moment of Mo": 0.0}, "volume_above_measured_percent": 3.2}, {"method": "PBE+D3", "program": "our DFT code", "values": {"magnetic order": "none", "net spin moment": 0.0, "spin moment of Mo": 0.0}, "volume_above_measured_percent": 0.3, "vCPU_hours": 0.078, "longest_run": "Our DFT code, PBE+D3 single point (12 atoms, 216 k-points, spin-polarised, light settings): 7 s on 4 vCPUs (AMD EPYC)"}, {"method": "rev-vdW-DF2", "program": "VASP 6.6.1", "values": {"magnetic order": "none", "net spin moment": 0.0, "spin moment of Mo": 0.0}, "volume_above_measured_percent": 1.8}, {"method": "revPBE+D3", "program": "our DFT code", "values": {"magnetic order": "none", "net spin moment": 0.0, "spin moment of Mo": 0.0}, "volume_above_measured_percent": -1.1, "vCPU_hours": 0.036, "longest_run": "Our DFT code, revPBE+D3 single point with band energies (6 atoms, 800 k-points, bands at 301 k-points): 7 s on 4 vCPUs (AMD EPYC)"}, {"method": "rVV10", "program": "VASP 6.6.1", "values": {"magnetic order": "none", "net spin moment": 0.0, "spin moment of Mo": 0.0}, "volume_above_measured_percent": 5.6}, {"method": "vdW-DF-cx", "program": "VASP 6.6.1", "values": {"magnetic order": "none", "net spin moment": 0.0, "spin moment of Mo": 0.0}, "volume_above_measured_percent": 0.6}, {"method": "vdW-DF2", "program": "VASP 6.6.1", "values": {"magnetic order": "none", "net spin moment": 0.0, "spin moment of Mo": 0.0}, "volume_above_measured_percent": 9.9}, {"method": "vdW-DF3-opt2", "program": "VASP 6.6.1", "values": {"magnetic order": "none", "net spin moment": 0.0, "spin moment of Mo": 0.0}, "volume_above_measured_percent": 1.5}], "meta-GGAs": [{"method": "LAK", "program": "VASP 6.6.1", "values": {"magnetic order": "none", "net spin moment": 0.0, "spin moment of Mo": 0.0}, "volume_above_measured_percent": 4.6}, {"method": "MS2", "program": "VASP 6.6.1", "values": {"magnetic order": "none", "net spin moment": 0.0, "spin moment of Mo": 0.0}, "volume_above_measured_percent": 0.8}, {"method": "OFR2", "program": "VASP 6.6.1", "values": {"magnetic order": "none", "net spin moment": 0.0, "spin moment of Mo": 0.0}, "volume_above_measured_percent": 0.8}, {"method": "revTPSS", "program": "VASP 6.6.1", "values": {"magnetic order": "none", "net spin moment": 0.0, "spin moment of Mo": 0.0}, "volume_above_measured_percent": 1.1}, {"method": "r²SCAN", "program": "our DFT code", "values": {"magnetic order": "none", "net spin moment": 0.0, "spin moment of Mo": 0.0}, "volume_above_measured_percent": 1.7, "vCPU_hours": 0.16, "longest_run": "Our DFT code, r²SCAN single point (6 atoms, 432 k-points, spin-polarised, light settings): 18 s on 4 vCPUs (AMD EPYC 7R43)"}, {"method": "r²SCAN", "program": "VASP 6.6.1", "values": {"magnetic order": "none", "net spin moment": 0.0, "spin moment of Mo": 0.0}, "volume_above_measured_percent": 1.6}, {"method": "r²SCAN+D3", "program": "our DFT code", "values": {"magnetic order": "none", "net spin moment": 0.0, "spin moment of Mo": 0.0}, "volume_above_measured_percent": 0.5, "vCPU_hours": 0.12, "longest_run": "Our DFT code, r²SCAN+D3 single point (12 atoms, 216 k-points, spin-polarised, light settings): 8 s on 4 vCPUs (AMD EPYC)"}, {"method": "r²SCAN+D4", "program": "our DFT code", "values": {"magnetic order": "none", "net spin moment": 0.0, "spin moment of Mo": 0.0}, "volume_above_measured_percent": 0.9, "vCPU_hours": 0.099, "longest_run": "Our DFT code, r²SCAN+D4 single point (12 atoms, 216 k-points, spin-polarised, light settings): 8 s on 4 vCPUs (AMD EPYC)"}, {"method": "r²SCAN+rVV10", "program": "our DFT code", "values": {"magnetic order": "none", "net spin moment": 0.0, "spin moment of Mo": 0.0}, "volume_above_measured_percent": 1.0, "vCPU_hours": 0.12, "longest_run": "Our DFT code, r²SCAN+rVV10 single point (12 atoms, 216 k-points, spin-polarised, light settings): 9 s on 4 vCPUs (AMD EPYC)"}, {"method": "SCAN", "program": "VASP 6.6.1", "values": {"magnetic order": "none", "net spin moment": 0.0, "spin moment of Mo": 0.0}, "volume_above_measured_percent": 0.9}], "functionals with a Hubbard U": [{"method": "PBE+U", "program": "our DFT code", "qualified_as": {"magnetic order": "its energy against the other sort of order wasn't established", "net spin moment": "in its own antiferromagnetic order"}, "values": {"magnetic order": "antiferromagnetic", "net spin moment": 0.0, "spin moment of Mo": 1.85}, "volume_above_measured_percent": 22.0, "vCPU_hours": 1.3, "longest_run": "Our DFT code, PBE+U relaxation (6 atoms, 432 k-points, spin-polarised, 11 steps): 3.0 min on 4 vCPUs (AMD EPYC)"}], "hybrid functionals": [{"method": "B3LYP", "program": "our DFT code", "values": {"magnetic order": "none", "net spin moment": 0.0, "spin moment of Mo": 0.0}, "volume_above_measured_percent": 3.4, "vCPU_hours": 1.8, "longest_run": "Our DFT code, B3LYP single point (6 atoms, 6×6×6 k-mesh, spin-polarised): 2.0 min on 16 vCPUs (AMD EPYC)"}, {"method": "HSE06", "program": "our DFT code", "values": {"magnetic order": "none", "net spin moment": 0.0, "spin moment of Mo": 0.0}, "volume_above_measured_percent": -0.3, "vCPU_hours": 1.3, "longest_run": "Our DFT code, HSE06 relaxation (6 atoms, 6×6×6 k-mesh, 9 steps): 2.4 min on 16 vCPUs (Intel Xeon)"}, {"method": "HSE06+D3", "program": "our DFT code", "values": {"magnetic order": "none", "net spin moment": 0.0, "spin moment of Mo": 0.0}, "volume_above_measured_percent": -3.4, "vCPU_hours": 0.93, "longest_run": "Our DFT code, HSE06+D3 single point (6 atoms, 6×6×6 k-mesh, spin-polarised): 61 s on 16 vCPUs (Intel Xeon)"}, {"method": "HSEsol", "program": "our DFT code", "values": {"magnetic order": "none", "net spin moment": 0.0, "spin moment of Mo": 0.0}, "volume_above_measured_percent": -1.8, "vCPU_hours": 1.1, "longest_run": "Our DFT code, HSEsol relaxation (6 atoms, 6×6×6 k-mesh, 8 steps): 72 s on 16 vCPUs (AMD EPYC)"}, {"method": "PBE0", "program": "our DFT code", "values": {"magnetic order": "none", "net spin moment": 0.0, "spin moment of Mo": 0.0}, "volume_above_measured_percent": -0.4, "vCPU_hours": 1.2, "longest_run": "Our DFT code, PBE0 relaxation (6 atoms, 6×6×6 k-mesh, 6 steps): 69 s on 16 vCPUs (AMD EPYC)"}, {"method": "r²SCAN0", "program": "our DFT code", "values": {"magnetic order": "none", "net spin moment": 0.0, "spin moment of Mo": 0.0}, "volume_above_measured_percent": -0.8, "vCPU_hours": 1.4, "longest_run": "Our DFT code, r²SCAN0 single point (6 atoms, 6×6×6 k-mesh, spin-polarised): 76 s on 16 vCPUs (AMD EPYC)"}, {"method": "r²SCANh", "program": "our DFT code", "values": {"magnetic order": "none", "net spin moment": 0.0, "spin moment of Mo": 0.0}, "volume_above_measured_percent": 0.7, "vCPU_hours": 1.4, "longest_run": "Our DFT code, r²SCANh single point (6 atoms, 6×6×6 k-mesh, spin-polarised): 2.4 min on 16 vCPUs (Intel Xeon)"}]}}